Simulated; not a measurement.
{"formula": "La2AgSi2", "space_group": "P4/mbm", "property": "electric field gradients and quadrupole couplings", "method": {"name": "r²SCAN", "program": "dft", "known_error": "In our tests on 74 crystals, 83 quadrupole couplings of various elements lay typically 10% from the measured ones, and within 25% four times in five, though small ones can be far off."}, "notes": ["The gradients are for atoms at rest. Vzz is the tensor's principal value of largest size. A coupling is the size of eQVzz/h, for the isotope's tabulated quadrupole moment Q (Stone, IAEA, INDC(NDS)-0833, 2021)."], "caution": "Some of these results are doubtful; see the notes after them.", "values": {"sites": {"La": {"Vzz_1e21_V_per_m2": 12.4, "asymmetry": 0.16, "Vzz_axis": "at right angles to c", "isotope": "139La", "quadrupole_coupling_size_MHz": 61.6, "highest_NQR_line_MHz": 13.2}, "Ag": {"Vzz_1e21_V_per_m2": 4.63, "asymmetry": 0.0}, "Si": {"Vzz_1e21_V_per_m2": -4.04, "asymmetry": 0.36}}}, "structure": {"cell": {"a": 7.38, "c": 4.512}, "sites": [["La", "4g", 0.1791, 0.6791, 0], ["Ag", "2b", 0, 0, 0.5], ["Si", "4h", 0.3853, 0.8853, 0.5]], "relaxed_in": "r²SCAN", "starting_structure": "a calculated one from the Alexandria database"}, "ground_state": {"method": "r²SCAN", "program": "dft", "energy_above_hull_meV_per_atom": 79, "magnetic_order": "none"}, "notes_on_the_results": {"notes": ["At Ag and Si, a coarser mesh of k-points may change the gradient by up to a quarter, or by 0.04 × 10²¹ V/m² where it is small.", "The remaining notes are on the crystal's structure and ground state.", "Another structure of this formula, one from Alexandria in space group C2/m, lies 52 meV per atom below the crystal."]}, "run_times": {"this_property": ["r²SCAN single point with electric field gradients (10 atoms, 1,536 k-points): 10 s on 16 vCPUs (AMD EPYC).", "r²SCAN single point with electric field gradients (10 atoms, 720 k-points): 21 s on 4 vCPUs (AMD EPYC).", "Together these used 4.1 vCPU-minutes."]}}